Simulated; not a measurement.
{"formula": "SrCaPtGa", "space_group": "Amm2", "property": "optical response and colour of a metal", "method": {"name": "r²SCAN", "program": "dft", "known_error": "In our tests on 21 metals, its reflectance near 633 nm missed the measured one by 4 percentage points in the median, but by 19 to 28 in copper, TiN and AuAl₂, and in an earlier test by 38 in VN."}, "notes": ["The spectrum is that of independent particles, without local fields or spin–orbit coupling. The free electrons' damping isn't calculated, but taken as 0.1 eV. The transitions between bands are smeared by 0.1 eV, and their lifetimes, which would smooth peaks and dips, are left out.", "A reflectance is a flat surface's at normal incidence, and the colour is that of its mirror reflection in daylight. They and ε are means over polarisations. The film is free-standing and has that mean ε, and the sunlight is AM1.5G. The sphere is far smaller than the wavelength, and a value for a range is a mean over photon energy.", "The lowest plasmon is taken as the first energy at which ε₁ rises through zero with an ε₂ under 2, or under 5 if that zero is sharp. The strongest peak of energy loss can lie far higher."], "values": {"unscreened_plasma_energy_of_free_electrons_eV": 4.08, "least_unscreened_plasma_energy_over_polarisations_eV": 2.42, "polarisation_of_plasmon_and_onset": "along a", "lowest_plasmon_eV": 7.42, "interband_onset_eV": null, "reflectance_percent": {"450 nm": 45, "550 nm": 47, "633 nm": 55, "650 nm": 56}, "permittivity_at_633_nm": {"ε1": -6.0, "ε2": 11}, "interband_ε2": {"0.5 eV": 43, "0.75 eV": 38, "1 eV": 22, "1.25 eV": 14, "1.5 eV": 13, "2 eV": 9.6, "3 eV": 7.0, "5 eV": 4.5}, "plasmonic_quality_−ε1/ε2_at_633_nm": 0.57, "colour_CIELAB": {"L*": 75, "a*": 2, "b*": 3, "C*": 4}, "sunlight_absorbed_by_an_opaque_piece_percent": 43, "daylight_through_a_10_nm_film_percent": 45, "width_of_hyperbolic_range_eV": 0.0, "absorption_of_a_small_sphere_in_water_um2_per_um3": {"400 to 700 nm": 28, "700 to 1350 nm": 8.7}, "mean_interband_ε2_from_800_to_2500_nm": 25}, "structure": {"cell": {"a": 4.365, "b": 4.43, "c": 11.191}, "sites": [["Sr", "2a", 0, 0, 0], ["Ca", "2b", 0.5, 0, 0.284], ["Pt", "2b", 0.5, 0, 0.5965], ["Ga", "2a", 0, 0, 0.7061]], "relaxed_in": "r²SCAN", "starting_structure": "a calculated one from the Alexandria database"}, "ground_state": {"method": "r²SCAN", "program": "dft", "energy_above_hull_meV_per_atom": 52, "magnetic_order": "none"}, "notes_on_the_results": {"notes": ["The free electrons' plasma energy is 4.08 eV (5.4 along a, 3.9 along b and 2.4 along c). The plasmon is given for light polarised along a, where the crystal conducts best. With the transitions between bands, the lowest plasmon lies at 7.42 eV, where that polarisation's ε₁ rises through zero and ε₂, with the free electrons' part, is 1.8. By axis, the lowest plasmons are: 7.42 eV along a, none under 8 eV (a zero at 2.04 eV is too damped) along b and none under 8 eV (a zero at 0.42 eV is too damped) along c.", "Up to 8 eV, the mean ε₂ of the transitions between bands has local peaks of 42 at 0.6 eV and 5.9 at 4.5 eV. For light polarised along a, the ε₂ of the transitions between bands is already over 1 at 0.3 eV, the lowest energy that is looked at, so no onset is given. A clear window, in which it stays under 1 just above the plasmon, is looked for only where the plasmon lies under 5 eV.", "At 633 nm, by axis, ε is −11 + 10i along a, −0.63 + 5.8i along b and −6.1 + 15i along c. Depending on the polarisation, it reflects 70% along a, 36% along b and 59% along c, a contrast of 34 points.", "Between 0.5 and 5 eV, a small sphere of it in water absorbs with its most prominent peak at 3.36 eV, where its cross-section for each volume is 64 μm² per μm³ and ε is −1.9 + 4.0i for the polarisation that absorbs most. By 5 eV that cross-section has risen further, to 97. The sphere's plasmon needs ε₁ near −3.5 and a small ε₂.", "From 5.60 eV to 8 eV, the highest that is looked at, ε₁ is negative for one polarisation and positive for another, and that is the widest of several such stretches. But to count as hyperbolic it has to be larger in size than ε₂ in both, and no such range is 0.05 eV wide. Within that stretch it comes nearest at 6.31 eV, where ε is −0.61 + 1.8i along a, 0.96 + 2.7i along b and −0.04 + 2.8i along c."]}, "run_times": {"this_property": ["r²SCAN single point with independent-particle optics (4 atoms, 576 k-points, 288-point k-mesh for the optics, 73 bands, k·p interpolation between the k-points): 66 s on 4 vCPUs (AMD EPYC)."]}}